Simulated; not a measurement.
{"formula": "Hg2GeSe4", "space_group": "I-4", "property": "Seebeck coefficient against doping and temperature", "of": {"carriers": "electrons"}, "method": {"name": "Boltzmann equation at a constant relaxation time, on r²SCAN's bands with spin–orbit coupling and without rVV10", "program": "The DFT code and BoltzTraP2 26.3.1", "known_error": "In our tests on 18 doped crystals with gaps under 1 eV in r²SCAN, it missed 76 measured coefficients by 24 μV/K in the median, and nine in ten by under 100."}, "notes": ["BoltzTraP2 interpolated the bands from 168 k-points that symmetry leaves distinct, and misses further points near the edges by about 4 meV.", "Each mass is that of one parabolic band with as many electrons and the same conductivity or Seebeck coefficient. Those are of the electrons alone, and count the undoped crystal's own among them.", "The values without an axis are for grains of all orientations side by side.", "While one sign of carrier conducts, the coefficient depends on how the relaxation time changes with energy, and not on its length. The second set of values has scattering in proportion to the density of states, which in doped crystals missed measurements by more, nearly always falling short, and sometimes had the wrong sign.", "Doping only moves the Fermi level in the static crystal's bands, which is crude at 10²¹ per cm³. Phonon drag and polarons are left out, and whether the crystal can be so doped or so heated isn't calculated.", "The remaining notes are on the crystal's structure and ground state.", "Without spin–orbit coupling, a narrow gap in r²SCAN+rVV10 of a compound of Sb, Te, Hg or Tl can be too wide as well as too narrow.", "With spin–orbit coupling a gap in r²SCAN+rVV10 is usually too narrow, so it needn't be nearer the real one than the gap without."], "caution": "Some of these results are doubtful; see the notes after them.", "structure": {"cell": {"a": 5.723, "c": 11.285}, "sites": [["Hg", "2a", 0, 0, 0], ["Hg", "2c", 0, 0.5, 0.25], ["Ge", "2b", 0, 0, 0.5], ["Se", "8g", 0.1909, 0.2611, 0.632]], "relaxed_in": "r²SCAN+rVV10", "starting_structure": "a measured one from the Crystallography Open Database"}, "values": {"net_doping_per_cm3": [1e+18, 1e+19, 1e+20, 1e+21], "seebeck_coefficient_microvolt_per_K": {"300 K": [-202, -68, -22, null], "600 K": [-295, -128, -46, null], "900 K": [-333, -178, -75, null]}, "seebeck_coefficient_with_scattering_by_density_of_states_microvolt_per_K": {"300 K": [-149, -30, 0, null], "600 K": [-230, -69, 1, null], "900 K": [-276, -107, -2, null]}, "seebeck_coefficient_by_axis_microvolt_per_K": {"a": {"300 K": [-202, -69, -22, null], "600 K": [-295, -128, -47, null], "900 K": [-334, -178, -76, null]}, "c": {"300 K": [-202, -68, -22, null], "600 K": [-294, -128, -45, null], "900 K": [-332, -177, -73, null]}}, "conductivity_over_relaxation_time_1e18_per_ohm_m_s": {"300 K": [0.26, 2.1, 12, null], "600 K": [0.23, 2.0, 12, null], "900 K": [0.22, 1.8, 11, null]}, "conductivity_over_relaxation_time_by_axis_1e18_per_ohm_m_s": {"a": {"300 K": [0.27, 2.2, 13, null], "600 K": [0.24, 2.1, 12, null], "900 K": [0.23, 1.9, 12, null]}, "c": {"300 K": [0.23, 1.9, 11, null], "600 K": [0.2, 1.8, 10, null], "900 K": [0.2, 1.6, 10, null]}}, "undoped_seebeck_coefficient_microvolt_per_K": {"600 K": -449, "900 K": -299}, "undoped_seebeck_coefficient_with_scattering_by_density_of_states_microvolt_per_K": {"600 K": -578, "900 K": -371}, "undoped_seebeck_coefficient_by_axis_microvolt_per_K": {"a": {"600 K": -453, "900 K": -301}, "c": {"600 K": -441, "900 K": -294}}, "undoped_conductivity_over_relaxation_time_1e18_per_ohm_m_s": {"600 K": 0.004, "900 K": 0.077}, "undoped_conductivity_over_relaxation_time_by_axis_1e18_per_ohm_m_s": {"a": {"600 K": 0.0041, "900 K": 0.08}, "c": {"600 K": 0.0036, "900 K": 0.069}}, "undoped_carriers_of_each_sign_per_cm3": {"600 K": 1.5e+16, "900 K": 3.4e+17}, "fermi_level_above_the_conduction_band_bottom_eV": {"300 K": [0.02, 0.15, 0.49, null], "600 K": [-0.04, 0.13, 0.48, null], "900 K": [-0.11, 0.09, 0.46, null]}, "conductivity_mass_in_electron_masses": {"300 K": [0.11, 0.13, 0.23, null], "600 K": [0.13, 0.14, 0.24, null], "900 K": [0.14, 0.16, 0.25, null]}, "seebeck_mass_in_electron_masses": {"300 K": [0.098, 0.11, 0.16, null], "600 K": [0.11, 0.11, 0.17, null], "900 K": [0.11, 0.12, 0.19, null]}, "highest_power_factor_over_relaxation_time_1e10_W_per_m_K2_s": {"300 K": 1.2, "600 K": 3.2, "900 K": 6.7}, "doping_at_that_power_factor_per_cm3": {"300 K": 3e+18, "600 K": 9e+18, "900 K": 1e+20}, "seebeck_coefficient_at_that_power_factor_microvolt_per_K": {"300 K": -133, "600 K": -133, "900 K": -73}, "with_a_coefficient_of_at_least_100_microvolt_per_K": {"highest_power_factor_over_relaxation_time_1e10_W_per_m_K2_s": {"900 K": 6.0}, "doping_at_that_power_factor_per_cm3": {"900 K": 3e+19}, "seebeck_coefficient_at_that_power_factor_microvolt_per_K": {"900 K": -121}}, "gap_of_these_bands_eV": 0.69}, "ground_state": {"method": "r²SCAN+rVV10", "program": "dft", "energy_above_hull_meV_per_atom": 0, "magnetic_order": "none"}, "notes_on_the_results": {"notes": ["The undoped crystal's own electrons and holes change the coefficient by 10 μV/K or more up to 10¹⁸ per cm³ at 900 K, and the second set's often at heavier doping and lower temperature too. Those values hang on the gap, and on giving electrons and holes the same relaxation time. r²SCAN usually makes a gap too narrow. HSE06 gives these bands a gap of 1.14 eV.", "The bands have a gap of 0.69 eV, against a gap of 0.80 eV without spin–orbit coupling.", "Within 0.3 eV of their bottom, the conduction bands have minima at Γ (one valley).", "The undoped values hang on the gap, and the coefficient above all on the assumption that electrons and holes have the same relaxation time. At 600 K they hold only for a perfect crystal, since a real one's defects can outnumber so few carriers. At 300 K the gap is too wide for the sums to give them.", "A null Seebeck coefficient at one doping is where the Fermi level would lie over 0.5 eV beyond the gap, which wasn't calculated.", "The highest power factor is sought among the dopings of 10¹⁷ to 10²¹ per cm³ that give the coefficient the carriers' own sign, and leave the Fermi level within 0.5 eV of the gap. At 900 K it is still rising at one of those limits. At 900 K its coefficient is under 100 μV/K in size, so the carriers' own conduction of heat would leave a poor thermoelectric.", "The remaining notes are on the crystal's structure and ground state.", "An estimate puts this formula's other structure higher. It rests on a stored DFT result in the DFT code's r²SCAN, shifted by a fit to the scale of the DFT code's r²SCAN+rVV10. Only the shift depends on a structure that a learned potential relaxed."]}, "run_times": {"this_property": ["r²SCAN single point, 2 runs (7 atoms): 8 s (4×4×4 k-mesh) and 15 s (200 k-points) on 4 vCPUs (AMD EPYC).", "r²SCAN single point with band energies, 2 runs (7 atoms, 128 k-points): 15 s (bands at 3 k-points) and 27 s (bands at 97 k-points) on 4 vCPUs (AMD EPYC).", "r²SCAN+SOC single point with band energies, 4 runs (7 atoms, 5×5×5 k-mesh): from 13 s (bands at 21 k-points) to 34 s (bands at 89 k-points) on 16 vCPUs (Intel Xeon), summing to 94 s.", "BoltzTraP2, band interpolation and Boltzmann transport (7 atoms, 10 bands, 168 irreducible k-points): 10 s on 4 vCPUs (Intel Xeon).", "BoltzTraP2, band interpolation and search for valleys (7 atoms, 10 bands, 168 irreducible k-points): 13 s on 4 vCPUs (Intel Xeon).", "Together these used 31 vCPU-minutes."]}}